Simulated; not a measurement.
{"formula": "Rb2PaNpTe4", "space_group": "P2/m", "property": "Mössbauer parameters", "of": {"nucleus": "237Np"}, "method": {"name": "r²SCAN+rVV10", "program": "dft", "known_error": "In our tests its isomer shifts missed 6 measured ones by 6 mm/s on average, of a range of 92."}, "notes": ["The parameters are for atoms at rest. They are calculated with harder PAW data than usual. Velocities are for the γ ray of 59.54 keV. The coupling is eQVzz, for the ground level's tabulated quadrupole moment Q of +3886 mb (Stone, IAEA, INDC(NDS)-0833, 2021).", "The isomer shift is against NpAl₂, from the density at the nucleus by a straight line that is fitted to the measured shifts of 6 sites. So few sites, of which only one is in a metal, make the known error itself unsure. The one of Np(VI) was missed by 16 mm/s when it was left out of the fit. We haven't compared this nucleus's calculated couplings with measured ones.", "Spin–orbit coupling is left out, which can move the gradients at and beside Pa, Np and Te. In our tests it moved some heavy elements' by next to nothing, and Bi's in Bi₂Se₃ by over half.", "The gradients are those of the magnetic state, whose order, uneven filling of the orbitals or slight distortion can give a site a gradient or an asymmetry that the structure's symmetry forbids.", "The remaining notes are on the crystal's structure and ground state.", "Few compounds of Pa have been made, so a missing competing phase is likelier than usual.", "A partly filled 5f shell has several states in r²SCAN, and a calculation can end in one that is up to 0.1 eV per atom above the lowest, with another gap and another ranking of the magnetic orders. In our tests, r²SCAN's volumes for metals with moments on uranium, plutonium or americium ran from 6% too small to 15% too large.", "The ground state's moments on protactinium and neptunium are the spins alone, without the orbital moments that spin–orbit coupling brings. The real moments on protactinium and neptunium, and their order, may be quite different, and in many such metals they vanish.", "DFT can miss strong correlation in the 5f bands of protactinium and neptunium, so the real states at the Fermi level may be quite different.", "r²SCAN+rVV10 can give a metal moments that are too large, or that the real one lacks, and can choose the wrong order."], "caution": "The crystal's structure or ground state is in some doubt; see the notes after the results.", "structure": {"cell": {"a": 7.918, "b": 4.495, "c": 8.909, "beta": 106.61}, "sites": [["Rb", "1a", 0, 0, 0], ["Rb", "1e", 0.5, 0.5, 0], ["Pa", "1f", 0, 0.5, 0.5], ["Np", "1g", 0.5, 0, 0.5], ["Te", "2m", 0.235, 0, 0.7083], ["Te", "2n", 0.2605, 0.5, 0.2915]], "relaxed_in": "r²SCAN+rVV10", "starting_structure": "a calculated one from the Alexandria database"}, "values": {"sites": {"Np": {"isomer_shift_mm_per_s": 25, "quadrupole_coupling_mm_per_s": null}}}, "ground_state": {"method": "r²SCAN+rVV10", "program": "dft", "energy_above_hull_meV_per_atom": 10, "magnetic_order": "ferromagnetic", "kind_of_order_is_decided_in_this_method": false}, "notes_on_the_results": {"notes": ["At Np the calculation gives a quadrupole coupling eQVzz of −5.62 mm/s, from Vzz = −2.87 at 53° to its shortest bond (to Te) and η = 0.75, with Vzz in 10²¹ V/m².", "No quadrupole coupling is given as a value, since the f shell may be partly filled, and this calculation can't be relied on for which of its orbitals are filled.", "No hyperfine field is given, since at Np it usually comes mostly from the 5f electrons' orbital moment, which needs spin–orbit coupling.", "The remaining notes are on the crystal's structure and ground state.", "The magnetic order is undecided, since the lowest states are too close to rank with confidence.", "Spin–orbit coupling takes the ground state's density of states at the Fermi level from 0.27 to 0.10 per eV per atom."]}, "run_times": {"this_property": ["r²SCAN+rVV10 single point with electric field gradients (8 atoms, 1,296 k-points, spin-polarised, 800 eV cutoff): 13 min on 32 vCPUs (Intel Xeon).", "r²SCAN+rVV10 single point with electric field gradients (8 atoms, 588 k-points, spin-polarised, 800 eV cutoff): 10 min on 16 vCPUs (Intel Xeon).", "Together these used 9.8 vCPU-hours."]}}